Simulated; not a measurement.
{"formula": "SrSnBi", "space_group": "Cm", "property": "electric field gradients and quadrupole couplings", "method": {"name": "r²SCAN+rVV10", "program": "dft", "known_error": "In our tests on 74 crystals, 83 quadrupole couplings of various elements lay typically 10% from the measured ones, and within 25% four times in five, though small ones can be far off."}, "notes": ["The gradients are for atoms at rest. Vzz is the tensor's principal value of largest size. A coupling is the size of eQVzz/h, for the isotope's tabulated quadrupole moment Q (Stone, IAEA, INDC(NDS)-0833, 2021, and for Bi arXiv:2503.19488). A site's number counts its element's sites in the structure's order. The gradients are calculated with harder PAW data than usual, which can change the gradients at elements other than Bi by about a tenth.", "Spin–orbit coupling is left out, which can move the gradients at and beside Sn and Bi. In our tests it moved some heavy elements' by next to nothing, and Bi's in Bi₂Se₃ by over half."], "caution": "Some of these results are doubtful; see the notes after them.", "values": {"sites": {"Sr1": {"Vzz_1e21_V_per_m2": 2.71, "asymmetry": 0.13, "isotope": "87Sr", "quadrupole_coupling_size_MHz": 20.0, "highest_NQR_line_MHz": 3.32}, "Sr2": {"Vzz_1e21_V_per_m2": 1.65, "asymmetry": 0.31, "isotope": "87Sr", "quadrupole_coupling_size_MHz": 12.2, "highest_NQR_line_MHz": 2.01}, "Sn1": {"Vzz_1e21_V_per_m2": -12.5, "asymmetry": 0.26}, "Sn2": {"Vzz_1e21_V_per_m2": 16.6, "asymmetry": 0.3}, "Bi1": {"Vzz_1e21_V_per_m2": -89.9, "asymmetry": 0.57, "Vzz_axis": "at 90° to its shortest bond (to Bi)", "isotope": "209Bi", "quadrupole_coupling_size_MHz": 917, "highest_NQR_line_MHz": 149}, "Bi2": {"Vzz_1e21_V_per_m2": -70.5, "asymmetry": 0.51, "Vzz_axis": "at 90° to its shortest bond (to Bi)", "isotope": "209Bi", "quadrupole_coupling_size_MHz": 719, "highest_NQR_line_MHz": 117}}}, "structure": {"cell": {"a": 12.117, "b": 4.622, "c": 7.397, "beta": 104.38}, "sites": [["Sr", "2a", 0, 0, 0], ["Sr", "2a", 0.2713, 0, 0.5319], ["Sn", "2a", 0.2994, 0, 0.0104], ["Sn", "2a", 0.7222, 0, 0.1853], ["Bi", "2a", 0.6147, 0, 0.7339], ["Bi", "2a", 0.9739, 0, 0.47]], "relaxed_in": "r²SCAN+rVV10", "starting_structure": "a calculated one from the Alexandria database"}, "ground_state": {"method": "r²SCAN+rVV10", "program": "dft", "energy_above_hull_meV_per_atom": 65, "magnetic_order": "none"}, "notes_on_the_results": {"notes": ["By Löwdin's projections, Bi1's p orbital along the axis of Vzz holds 1.36 electrons, and the two across it 0.94 each on average; Bi2's p orbital along the axis of Vzz holds 1.39 electrons, and the two across it 1.03 each on average. These counts move charge from anions to cations, so they compare only between sites with like neighbours, and to about 0.03 electron. In our tests such counts followed large changes of a gradient, but not always those of about 10%.", "At Sr1, Sr2, Sn1 and Sn2, a coarser mesh of k-points may change the gradient by up to a quarter, or by 0.04 × 10²¹ V/m² where it is small.", "The remaining notes are on the crystal's structure and ground state.", "The crystal's relaxation began in space group P1 with 6 atoms in the primitive cell, and ended within 0.03 Å of the higher symmetry of space group Cm."]}, "run_times": {"this_property": ["r²SCAN+rVV10 single point with electric field gradients, 2 runs (6 atoms, 800 eV cutoff): 87 s (1,008 k-points) and 5.1 min (2,200 k-points) on 16 vCPUs (AMD EPYC).", "r²SCAN+rVV10 single point (6 atoms, 504 k-points): 29 s on 16 vCPUs (AMD EPYC).", "Together these used 1.9 vCPU-hours."]}}